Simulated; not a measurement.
{"series": "On the fivefold site of the (01-12) face of a trifluoride of corner-sharing octahedra, a metal atom takes 2 Me₂amd in exchange for the surface's halide", "what_changes": "the compound", "about": "These values are gathered from the members' own records, and the series may have further members that aren't given here. A pair of members is compared in the methods that have both. The methods disagree on it if two put it in opposite orders, each by more than any stated margin, and it's otherwise too close to tell if one is within that margin. Signs are counted likewise. A percentage is null where the mean size is within the margin. Agreement between methods doesn't show that they're right.", "quantities": [{"quantity": "the energy to take up the last ligand from its acid, in eV", "methods_and_checks": ["A model of a step in thermal atomic layer etching. Materials and reagents are varied systematically, so this pair needn't be a known or workable etch. Each value is the energy of its equation's right side less the left, so a large positive one is a very unfavourable step. What isn't in square brackets is a gas. Each gas is the one written molecule, though some would condense or form dimers, as those of Al and Ga do strongly. Plane-wave PAW DFT, with no zero-point terms. Learned potentials proposed the structures, r²SCAN+rVV10 converged them, and any other method is a single point on those. RPBE has no dispersion term, so can put a state that dispersion binds, as it does a large adsorbed molecule, far too high. This sort missed our check against the temperatures at which chlorosilanes and TiCl₄ begin to etch fluoride powders, which tests only an order. Over 17 cases, the energy of an atom's whole removal from one flat face in r²SCAN+rVV10 put 28 of 38 like pairs (74%) in the measured order, where the mark was 75% and chance gives 50%. Those cases rest on seven slabs, and no other ligand or sort of surface was tested. With two or more ligands on the atom, one search alone can miss a far lower form. "], "members": [{"member": "AlF₃", "note": "[Al with 1 Me₂amd] + H(Me₂amd) → [Al with 2 Me₂amd] + HF. Me₂amd is N,N'-dimethylacetamidinate. By a learned potential, the surface with 2 Me₂amd on its Al atom and 2 F fewer is metastable by about 2.5 eV.", "r²SCAN+rVV10": 1.76, "HSE06-D3(BJ)": 1.91, "rev-vdW-DF2": 1.8, "ωB97M-V": 1.6}, {"member": "GaF₃", "note": "[Ga with 1 Me₂amd] + H(Me₂amd) → [Ga with 2 Me₂amd] + HF. Me₂amd is N,N'-dimethylacetamidinate. By a learned potential, the surface with 2 Me₂amd on its Ga atom and 2 F fewer is metastable by about 2.9 eV.", "r²SCAN+rVV10": 0.59, "HSE06-D3(BJ)": 0.81, "rev-vdW-DF2": 0.66, "ωB97M-V": 0.48}]}, {"quantity": "the energy for the atom to leave with its ligands, in eV", "methods_and_checks": ["A model of a step in thermal atomic layer etching. Materials and reagents are varied systematically, so this pair needn't be a known or workable etch. Each value is the energy of its equation's right side less the left, so a large positive one is a very unfavourable step. What isn't in square brackets is a gas. Each gas is the one written molecule, though some would condense or form dimers, as those of Al and Ga do strongly. Plane-wave PAW DFT, with no zero-point terms. Learned potentials proposed the structures, r²SCAN+rVV10 converged them, and any other method is a single point on those. RPBE has no dispersion term, so can put a state that dispersion binds, as it does a large adsorbed molecule, far too high. This sort missed our check against the temperatures at which chlorosilanes and TiCl₄ begin to etch fluoride powders, which tests only an order. Over 17 cases, the energy of an atom's whole removal from one flat face in r²SCAN+rVV10 put 28 of 38 like pairs (74%) in the measured order, where the mark was 75% and chance gives 50%. Those cases rest on seven slabs, and no other ligand or sort of surface was tested. With two or more ligands on the atom, one search alone can miss a far lower form. "], "members": [{"member": "AlF₃", "note": "[Al with 2 Me₂amd] → [vacancy] + AlF(Me₂amd)₂. By a learned potential, the surface with 2 Me₂amd on its Al atom and 2 F fewer is metastable by about 2.5 eV. In r²SCAN+rVV10 the vacancy can heal by 0.7 eV.", "r²SCAN+rVV10": 5.12, "HSE06-D3(BJ)": 4.34, "rev-vdW-DF2": 4.05, "ωB97M-V": 5.12}, {"member": "GaF₃", "note": "[Ga with 2 Me₂amd] → [vacancy] + GaF(Me₂amd)₂. By a learned potential, the surface with 2 Me₂amd on its Ga atom and 2 F fewer is metastable by about 2.9 eV. In r²SCAN+rVV10 the vacancy can heal by 1.1 eV.", "r²SCAN+rVV10": 5.25, "HSE06-D3(BJ)": 4.36, "rev-vdW-DF2": 4.09, "ωB97M-V": 5.23}]}, {"quantity": "the energy of the whole removal from this site, in eV", "methods_and_checks": ["A model of a step in thermal atomic layer etching. Materials and reagents are varied systematically, so this pair needn't be a known or workable etch. Each value is the energy of its equation's right side less the left, so a large positive one is a very unfavourable step. What isn't in square brackets is a gas. Each gas is the one written molecule, though some would condense or form dimers, as those of Al and Ga do strongly. Plane-wave PAW DFT, with no zero-point terms. Learned potentials proposed the structures, r²SCAN+rVV10 converged them, and any other method is a single point on those. RPBE has no dispersion term, so can put a state that dispersion binds, as it does a large adsorbed molecule, far too high. This sort missed our check against the temperatures at which chlorosilanes and TiCl₄ begin to etch fluoride powders, which tests only an order. Over 17 cases, the energy of an atom's whole removal from one flat face in r²SCAN+rVV10 put 28 of 38 like pairs (74%) in the measured order, where the mark was 75% and chance gives 50%. Those cases rest on seven slabs, and no other ligand or sort of surface was tested. With two or more ligands on the atom, one search alone can miss a far lower form. "], "members": [{"member": "AlF₃", "note": "[surface] + 2 H(Me₂amd) → [vacancy] + AlF(Me₂amd)₂ + 2 HF. In r²SCAN+rVV10 the vacancy can heal by 0.7 eV.", "r²SCAN+rVV10": 5.89, "HSE06-D3(BJ)": 5.3, "rev-vdW-DF2": 5.0, "RPBE": 3.77, "ωB97M-V": 5.68}, {"member": "GaF₃", "note": "[surface] + 2 H(Me₂amd) → [vacancy] + GaF(Me₂amd)₂ + 2 HF. In r²SCAN+rVV10 the vacancy can heal by 1.1 eV.", "r²SCAN+rVV10": 4.28, "HSE06-D3(BJ)": 3.69, "rev-vdW-DF2": 3.33, "RPBE": 2.25, "ωB97M-V": 4.1}], "agreement": {"margin": 0.03, "all methods but RPBE": {"on_each_member's_sign": {"agree": 2, "disagree": 0}, "on_each_pair's_order": {"agree": 1, "disagree": 0}}, "all methods": {"on_each_member's_sign": {"agree": 2, "disagree": 0}, "on_each_pair's_order": {"agree": 1, "disagree": 0}}, "HSE06-D3(BJ) against r²SCAN+rVV10": {"on_each_member's_sign": {"agree": 2, "disagree": 0}, "on_each_pair's_order": {"agree": 1, "disagree": 0}, "mean_difference": -0.59, "mean_absolute_difference_as_percent_of_the_mean_size": 11.6, "mean_absolute_difference_in_changes_between_members_as_percent_of_their_mean_size": 0.0}, "rev-vdW-DF2 against r²SCAN+rVV10": {"on_each_member's_sign": {"agree": 2, "disagree": 0}, "on_each_pair's_order": {"agree": 1, "disagree": 0}, "mean_difference": -0.92, "mean_absolute_difference_as_percent_of_the_mean_size": 18.1, "mean_absolute_difference_in_changes_between_members_as_percent_of_their_mean_size": 3.7}, "ωB97M-V against r²SCAN+rVV10": {"on_each_member's_sign": {"agree": 2, "disagree": 0}, "on_each_pair's_order": {"agree": 1, "disagree": 0}, "mean_difference": -0.195, "mean_absolute_difference_as_percent_of_the_mean_size": 3.8, "mean_absolute_difference_in_changes_between_members_as_percent_of_their_mean_size": 1.9}, "RPBE against r²SCAN+rVV10": {"on_each_member's_sign": {"agree": 2, "disagree": 0}, "on_each_pair's_order": {"agree": 1, "disagree": 0}, "mean_difference": -2.08, "mean_absolute_difference_as_percent_of_the_mean_size": 40.8, "mean_absolute_difference_in_changes_between_members_as_percent_of_their_mean_size": 5.6}}}, {"quantity": "the energy of the whole removal from the bulk crystal, in eV", "methods_and_checks": ["A model of a step in thermal atomic layer etching. Materials and reagents are varied systematically, so this pair needn't be a known or workable etch. Each value is the energy of its equation's right side less the left, so a large positive one is a very unfavourable step. What isn't in square brackets is a gas. Each gas is the one written molecule, though some would condense or form dimers, as those of Al and Ga do strongly. Plane-wave PAW DFT, with no zero-point terms. Learned potentials proposed the structures, r²SCAN+rVV10 converged them, and any other method is a single point on those. RPBE has no dispersion term, so can put a state that dispersion binds, as it does a large adsorbed molecule, far too high. This sort missed our check against the temperatures at which chlorosilanes and TiCl₄ begin to etch fluoride powders, which tests only an order. Over 17 cases, the energy of an atom's whole removal from one flat face in r²SCAN+rVV10 put 28 of 38 like pairs (74%) in the measured order, where the mark was 75% and chance gives 50%. Those cases rest on seven slabs, and no other ligand or sort of surface was tested. With two or more ligands on the atom, one search alone can miss a far lower form. "], "members": [{"member": "AlF₃", "note": "[Al's share of the crystal] + 2 H(Me₂amd) → AlF(Me₂amd)₂ + 2 HF.", "r²SCAN+rVV10": 3.63, "HSE06-D3(BJ)": 3.2, "rev-vdW-DF2": 3.08, "RPBE": 2.34, "ωB97M-V": 3.47}, {"member": "GaF₃", "note": "[Ga's share of the crystal] + 2 H(Me₂amd) → GaF(Me₂amd)₂ + 2 HF.", "r²SCAN+rVV10": 2.45, "HSE06-D3(BJ)": 1.98, "rev-vdW-DF2": 1.81, "RPBE": 1.11, "ωB97M-V": 2.3}], "agreement": {"margin": 0.03, "all methods but RPBE": {"on_each_member's_sign": {"agree": 2, "disagree": 0}, "on_each_pair's_order": {"agree": 1, "disagree": 0}}, "all methods": {"on_each_member's_sign": {"agree": 2, "disagree": 0}, "on_each_pair's_order": {"agree": 1, "disagree": 0}}, "HSE06-D3(BJ) against r²SCAN+rVV10": {"on_each_member's_sign": {"agree": 2, "disagree": 0}, "on_each_pair's_order": {"agree": 1, "disagree": 0}, "mean_difference": -0.45, "mean_absolute_difference_as_percent_of_the_mean_size": 14.8, "mean_absolute_difference_in_changes_between_members_as_percent_of_their_mean_size": 3.4}, "rev-vdW-DF2 against r²SCAN+rVV10": {"on_each_member's_sign": {"agree": 2, "disagree": 0}, "on_each_pair's_order": {"agree": 1, "disagree": 0}, "mean_difference": -0.595, "mean_absolute_difference_as_percent_of_the_mean_size": 19.6, "mean_absolute_difference_in_changes_between_members_as_percent_of_their_mean_size": 7.6}, "ωB97M-V against r²SCAN+rVV10": {"on_each_member's_sign": {"agree": 2, "disagree": 0}, "on_each_pair's_order": {"agree": 1, "disagree": 0}, "mean_difference": -0.155, "mean_absolute_difference_as_percent_of_the_mean_size": 5.1, "mean_absolute_difference_in_changes_between_members_as_percent_of_their_mean_size": 0.8}, "RPBE against r²SCAN+rVV10": {"on_each_member's_sign": {"agree": 2, "disagree": 0}, "on_each_pair's_order": {"agree": 1, "disagree": 0}, "mean_difference": -1.31, "mean_absolute_difference_as_percent_of_the_mean_size": 43.3, "mean_absolute_difference_in_changes_between_members_as_percent_of_their_mean_size": 4.2}}}]}